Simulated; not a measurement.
{"formula": "NaScSiS4", "space_group": "P2_1/m", "property": "band gap", "method": {"name": "HSE06, without phonons or spin–orbit coupling, but for the values that name the coupling", "program": "dft", "known_error": "In our tests on 150 semiconductors to which it gave 1 to 4 eV, HSE06 missed the measured gap by 0.3 eV on average, and was up to about 1 eV too narrow in ionic ones."}, "notes": ["HSE06's band edges were sought on its k-mesh, at points where the ground state's bands lie at or near their edges, and where its own levels pointed to a narrower gap. So a place that symmetry doesn't fix is usually taken from those bands, and is only rough.", "Coordinates of k are in the reciprocal axes of the conventional cell."], "structure": {"cell": {"a": 6.165, "b": 6.577, "c": 7.724, "beta": 106.34}, "sites": [["Na", "2e", 0.2388, 0.25, 0.0571], ["Sc", "2e", 0.2186, 0.25, 0.5515], ["Si", "2e", 0.7541, 0.25, 0.6738], ["S", "2e", 0.5472, 0.25, 0.8452], ["S", "2e", 0.5471, 0.25, 0.4077], ["S", "4f", 0.0098, 0.504, 0.2818]], "relaxed_in": "r²SCAN", "starting_structure": "a calculated one from the Alexandria database"}, "values": {"band_gap_eV": 2.94, "gap_type": "indirect", "valence_top_at": "Γ", "conduction_bottom_at": "zone-boundary point k = (0.5, 0, 0)", "least_direct_gap_eV": 3.01, "least_direct_gap_at": "near k = (0.45, 0, −0.3)", "band_gap_with_spin_orbit_eV": 2.94}, "ground_state": {"method": "r²SCAN", "program": "dft", "energy_above_hull_meV_per_atom": 53, "band_gap_eV": 2.21, "magnetic_order": "none"}, "notes_on_the_results": {"notes": ["Spin–orbit coupling doesn't change the gap in r²SCAN on this structure, and so is taken not to change HSE06's."]}, "run_times": {"this_property": ["HSE06 single point with band energies (14 atoms, 30 k-points, bands at 8 k-points): 23 s on 16 vCPUs (Intel Xeon).", "r²SCAN+SOC single point with band energies (14 atoms, 30 k-points, with a search for the band edges over many further k-points): 19 s on 16 vCPUs (Intel Xeon).", "Together these used 11 vCPU-minutes.", "Of these, the runs added for a study of the band edges with spin–orbit coupling (methods run: r²SCAN+SOC) used 5.1 vCPU-minutes.", "A calculation may also rest on runs that weren't added for it."]}}